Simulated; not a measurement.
{"formula": "C9H7FN2O", "space_group": "P2_12_12_1", "property": "electric field gradients and quadrupole couplings", "method": {"name": "r²SCAN+rVV10", "program": "dft", "known_error": "In our tests on 74 crystals, 83 quadrupole couplings of various elements lay typically 10% from the measured ones, and within 25% four times in five, though small ones can be far off."}, "notes": ["The gradients are for atoms at rest. Vzz is the tensor's principal value of largest size. A coupling is the size of eQVzz/h, for the isotope's tabulated quadrupole moment Q (Stone, IAEA, INDC(NDS)-0833, 2021). A site's number counts its element's sites in the structure's order.", "Our tests had no ²H, and no ¹⁴N in a molecule. Where water or a CH₃, NH₃ or NH₄ group turns, a measured coupling is an average, and can be far smaller.", "The remaining notes are on the crystal's structure and ground state.", "In a crystal of molecules, the gap in r²SCAN+rVV10 was typically 35 to 45% narrower than by G₀W₀ in our tests."], "caution": "Some of these results are doubtful; see the notes after them.", "values": {"sites": {"C1": {"Vzz_1e21_V_per_m2": -2.56, "asymmetry": 0.17}, "C2": {"Vzz_1e21_V_per_m2": 2.79, "asymmetry": 0.09}, "C3": {"Vzz_1e21_V_per_m2": 1.1, "asymmetry": 0.43}, "C4": {"Vzz_1e21_V_per_m2": 1.58, "asymmetry": 0.31}, "C5": {"Vzz_1e21_V_per_m2": -1.58, "asymmetry": 0.93}, "C6": {"Vzz_1e21_V_per_m2": 1.21, "asymmetry": 0.81}, "C7": {"Vzz_1e21_V_per_m2": 1.41, "asymmetry": 0.06}, "C8": {"Vzz_1e21_V_per_m2": -4.52, "asymmetry": 0.9}, "C9": {"Vzz_1e21_V_per_m2": -3.29, "asymmetry": 0.03}, "H1": {"Vzz_1e21_V_per_m2": 2.92, "asymmetry": 0.08, "isotope": "2H", "quadrupole_coupling_size_MHz": 0.202, "highest_NQR_line_MHz": 0.155}, "H2": {"Vzz_1e21_V_per_m2": 2.95, "asymmetry": 0.08, "isotope": "2H", "quadrupole_coupling_size_MHz": 0.204, "highest_NQR_line_MHz": 0.157}, "H3": {"Vzz_1e21_V_per_m2": 2.84, "asymmetry": 0.07, "isotope": "2H", "quadrupole_coupling_size_MHz": 0.196, "highest_NQR_line_MHz": 0.151}, "H4": {"Vzz_1e21_V_per_m2": 2.87, "asymmetry": 0.1, "isotope": "2H", "quadrupole_coupling_size_MHz": 0.199, "highest_NQR_line_MHz": 0.154}, "H5": {"Vzz_1e21_V_per_m2": 2.72, "asymmetry": 0.24, "isotope": "2H", "quadrupole_coupling_size_MHz": 0.188, "highest_NQR_line_MHz": 0.152}, "H6": {"Vzz_1e21_V_per_m2": 3.02, "asymmetry": 0.07, "isotope": "2H", "quadrupole_coupling_size_MHz": 0.209, "highest_NQR_line_MHz": 0.16}, "H7": {"Vzz_1e21_V_per_m2": 3.25, "asymmetry": 0.18, "isotope": "2H", "quadrupole_coupling_size_MHz": 0.224, "highest_NQR_line_MHz": 0.178}, "O": {"Vzz_1e21_V_per_m2": 14.0, "asymmetry": 0.66, "isotope": "17O", "quadrupole_coupling_size_MHz": 8.69, "highest_NQR_line_MHz": 2.43}, "N1": {"Vzz_1e21_V_per_m2": -6.23, "asymmetry": 0.84, "Vzz_axis": "at 89° to the line to its nearest atom, an H", "isotope": "14N", "quadrupole_coupling_size_MHz": 3.08, "highest_NQR_line_MHz": 2.96}, "N2": {"Vzz_1e21_V_per_m2": 7.92, "asymmetry": 0.79, "Vzz_axis": "at 20° to its shortest bond (to N)", "isotope": "14N", "quadrupole_coupling_size_MHz": 3.92, "highest_NQR_line_MHz": 3.71}, "F": {"Vzz_1e21_V_per_m2": 26.9, "asymmetry": 0.17}}}, "structure": {"cell": {"a": 3.658, "b": 10.49, "c": 19.12}, "sites": [["C", "4a", -0.0408, 0.0739, 0.1071], ["C", "4a", 0.0166, 0.4834, 0.0628], ["C", "4a", 0.0759, 0.6929, 0.4227], ["C", "4a", 0.0627, 0.6142, 0.0572], ["C", "4a", 0.0836, 0.2776, 0.1258], ["C", "4a", 0.1305, 0.4152, 0.1218], ["C", "4a", 0.1667, 0.3847, 0.6732], ["C", "4a", 0.2207, 0.6764, 0.1133], ["C", "4a", 0.2066, 0.5164, 0.6772], ["H", "4a", 0.0263, 0.1662, 0.4886], ["H", "4a", 0.1239, 0.4809, 0.4107], ["H", "4a", 0.115, 0.9329, 0.4797], ["H", "4a", 0.043, 0.3328, 0.716], ["H", "4a", 0.127, 0.6679, 0.7299], ["H", "4a", 0.2049, 0.7152, 0.4718], ["H", "4a", 0.2175, 0.0218, 0.2027], ["O", "4a", 0.0831, 0.5747, 0.7357], ["N", "4a", 0.1278, 0.0899, 0.169], ["N", "4a", 0.2067, 0.2127, 0.1815], ["F", "4a", 0.2711, 0.8046, 0.1096]], "relaxed_in": "r²SCAN+rVV10", "starting_structure": "a measured one from the Crystallography Open Database"}, "ground_state": {"method": "r²SCAN+rVV10", "program": "dft", "energy_above_hull_meV_per_atom": 292, "magnetic_order": "none"}, "notes_on_the_results": {"notes": ["By Löwdin's projections, N1's p orbital along the axis of Vzz holds 1.50 electrons, and the two across it 1.19 each on average; N2's p orbital along the axis of Vzz holds 1.01 electrons, and the two across it 1.41 each on average. These counts move charge from anions to cations, so they compare only between sites with like neighbours, and to about 0.03 electron. In our tests such counts followed large changes of a gradient, but not always those of about 10%.", "Where the asymmetry is near 1, Vzz's sign and axis say little.", "The remaining notes are on the crystal's structure and ground state.", "Its volume ends 7% smaller than in the measured structure from which it began. The calculation leaves out thermal and zero-point expansion."]}, "run_times": {"this_property": ["r²SCAN+rVV10 single point with electric field gradients (80 atoms, 60 k-points): 31 s on 16 vCPUs (Intel Xeon).", "r²SCAN+rVV10 single point (80 atoms, 60 k-points): 53 s on 16 vCPUs (Intel Xeon).", "Together these used 22 vCPU-minutes."]}}